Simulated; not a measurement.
{"formula": "BaZr(AsO4)2", "space_group": "P-3", "property": "elastic stiffness", "method": {"name": "r²SCAN, from the stresses under strains of about 1% with the atoms relaxed, at 0 K", "program": "dft", "known_error": "In our tests of r²SCAN on semiconductors and insulators without moments, the bulk modulus was typically 6% from the measured one (167 crystals), and the shear modulus 4%, mostly too high (57)."}, "notes": ["The constants are the independent ones, in Voigt's notation, with x along a and y in the plane of a and b.", "The first three moduli are a polycrystal's, as Hill's means of Reuss's and Voigt's bounds, and they give the sound speeds and the Debye temperature. The hydrostatic bulk modulus is a single crystal's, in the limit of zero pressure. The minimum conductivity is Cahill's estimate of what vibrations alone would carry in the same solid fully disordered, at high temperature, and isn't the crystal's.", "An elastically stable crystal can still have unstable vibrations.", "The remaining notes are on the crystal's structure and ground state.", "The gap in r²SCAN is typically 20 to 30% too narrow, by our tests."], "structure": {"cell": {"a": 5.313, "c": 7.695}, "sites": [["Ba", "1a", 0, 0, 0], ["Zr", "1b", 0, 0, 0.5], ["As", "2d", "1/3", "2/3", 0.2557], ["O", "2d", "1/3", "2/3", 0.0407], ["O", "6g", 0.0805, 0.3361, 0.3307]], "relaxed_in": "r²SCAN", "starting_structure": "a calculated one from the Alexandria database"}, "values": {"bulk_modulus_GPa": 33.5, "shear_modulus_GPa": 27.4, "young_modulus_GPa": 64.6, "poisson_ratio": 0.18, "elastically_stable": true, "elastic_constants_GPa": {"C11": 64.2, "C12": -0.3, "C13": 29.7, "C33": 69.7, "C44": 35.4, "C14": 5.9, "C15": -0.9}, "density_g_per_cm3": 4.47, "hydrostatic_bulk_modulus_GPa": 31.9, "bulk_modulus_bounds_GPa": [31.9, 35.1], "shear_modulus_bounds_GPa": [24.9, 29.9], "universal_anisotropy_index": 1.1, "bulk_over_shear_modulus": 1.22, "young_moduli_along_x_y_z_GPa": [47.7, 47.7, 42.1], "linear_compressibilities_along_x_y_z_per_TPa": [14.9, 14.9, 1.67], "longitudinal_sound_speed_km_per_s": 3.96, "transverse_sound_speed_km_per_s": 2.48, "mean_sound_speed_km_per_s": 2.73, "debye_temperature_K": 324, "minimum_lattice_thermal_conductivity_W_per_m_K": 0.79}, "ground_state": {"method": "r²SCAN", "program": "dft", "energy_above_hull_meV_per_atom": 14, "magnetic_order": "none"}, "notes_on_the_results": {"notes": ["The remaining notes are on the crystal's structure and ground state.", "The crystal lies 14 meV per atom above another structure of this formula, one from the Materials Project in space group C2/m."]}, "run_times": {"this_property": ["r²SCAN relaxation in a fixed cell for the elastic constants, 5 runs (12 atoms, 150 k-points): from 9 s (2 steps) to 37 s (6 steps) on 16 vCPUs (Intel Xeon), summing to 2.1 min."]}}